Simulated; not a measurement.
{"formula": "Li7US6", "space_group": "R3", "property": "band gap", "method": {"name": "HSE06, without phonons or spin–orbit coupling", "program": "dft", "known_error": "We have no test on such magnets, and in our tests on four magnetic dioxides of actinides HSE06 missed the measured gap by 0.3 eV on average."}, "notes": ["Whether the gap is direct is judged in the zone of the magnetic cell, which is twice as large as the crystal's primitive cell and folds its bands.", "Spin–orbit coupling, which is left out, splits a partly filled f shell, and may change this gap markedly.", "The remaining notes are on the crystal's structure and ground state.", "A partly filled 5f shell has several states in r²SCAN, and a calculation can end in one that is up to 0.1 eV per atom above the lowest, with another gap and another ranking of the magnetic orders.", "The ground state's moments on uranium are the spins alone, without the orbital moments that spin–orbit coupling brings. The real moments on uranium, and their order, may be quite different, or they may vanish.", "r²SCAN puts the filled 5f levels of uranium too high and the empty ones too low, so the real gap may be much wider than r²SCAN's.", "r²SCAN can choose the wrong magnetic order, or give one to a crystal that really has none."], "structure": {"cell": {"a": 6.94, "c": 18.705}, "sites": [["Li", "3a", 0, 0, 0], ["Li", "9b", 0.0056, 0.7092, 0.5549], ["Li", "9b", 0.0081, 0.3685, 0.4581], ["U", "3a", 0, 0, 0.34], ["S", "9b", 0.0324, 0.6759, 0.0887], ["S", "9b", 0.0387, 0.3427, 0.9247]], "relaxed_in": "r²SCAN", "starting_structure": "a calculated one from the Alexandria database"}, "values": {"band_gap_eV": 2.98, "gap_type": "indirect, but nearly direct", "least_direct_gap_eV": 3.0, "band_gap_with_spin_orbit_eV": null}, "ground_state": {"method": "r²SCAN", "program": "dft", "energy_above_hull_meV_per_atom": 19, "band_gap_eV": 1.56, "band_gap_with_spin_orbit_eV": 1.29, "magnetic_order": "antiferromagnetic"}, "notes_on_the_results": {"notes": ["HSE06 with spin–orbit coupling isn't set up here for magnets. The change that the coupling makes in r²SCAN would leave a gap of 2.71 eV, but what it does to this partly filled shell there needn't hold in HSE06."]}, "run_times": {"this_property": ["HSE06 single point with band energies (28 atoms, 16 k-points, bands at 3 k-points, spin-polarised): 6.2 min on 16 vCPUs (Intel Xeon).", "HSE06 single point with band energies (28 atoms, 16 k-points, bands at 3 k-points, spin-polarised): 2.5 min on 32 vCPUs (Intel Xeon).", "PBEsol+U single point, 2 runs (28 atoms, 16 k-points, spin-polarised): 15 to 22 s each on 4 vCPUs (Intel Xeon).", "PBEsol+U search for the lowest filling of the orbitals (28 atoms, 16 k-points, spin-polarised, light settings): 17 s on 4 vCPUs (Intel Xeon).", "Together these used 3.1 vCPU-hours."]}}